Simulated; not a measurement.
{"formula": "Ti3CrMn4", "space_group": "P4/mmm", "property": "optical response and colour of a metal", "method": {"name": "r²SCAN", "program": "dft", "known_error": "In our tests on 21 metals, its reflectance near 633 nm missed the measured one by 4 percentage points in the median, but by 19 to 28 in copper, TiN and AuAl₂, and in an earlier test by 38 in VN."}, "notes": ["The spectrum is that of independent particles, without local fields or spin–orbit coupling. The free electrons' damping isn't calculated, but taken as 0.1 eV. The transitions between bands are smeared by 0.1 eV, and their lifetimes, which would smooth peaks and dips, are left out.", "A reflectance is a flat surface's at normal incidence, and the colour is that of its mirror reflection in daylight. They and ε are means over polarisations. The film is free-standing and has that mean ε, and the sunlight is AM1.5G. The sphere is far smaller than the wavelength, and a value for a range is a mean over photon energy. The dip is the lowest clear local minimum from 390 to 750 nm, and its place is only rough.", "These are the figures of the magnetic order that is given, and can change much with that order. The plasma energy and colour can be far off if the moments are false.", "The lowest plasmon is taken as the first energy at which ε₁ rises through zero with an ε₂ under 2, or under 5 if that zero is sharp. The strongest peak of energy loss can lie far higher. Over 8 eV ε₁ often grazes zero, so the plasmon can be many eV wide, and another zero could have counted. Its energy hasn't been tested against measurement.", "The remaining notes are on the crystal's structure and ground state.", "r²SCAN puts the magnetic metals Cr, Fe and Co too low in energy beside many of their compounds, so one that has been made can seem unstable, most of all where that element is among its competing phases.", "r²SCAN can give a metal moments that are too large, or that the real one lacks, and can choose the wrong order.", "r²SCAN's large moments on Mn made several metals' volumes over 5% too large in our tests."], "values": {"unscreened_plasma_energy_of_free_electrons_eV": 4.21, "least_unscreened_plasma_energy_over_polarisations_eV": 3.45, "polarisation_of_plasmon_and_onset": "across c", "lowest_plasmon_eV": 15.75, "interband_onset_eV": null, "reflectance_percent": {"450 nm": 46, "550 nm": 44, "633 nm": 47, "650 nm": 49}, "permittivity_at_633_nm": {"ε1": 0.69, "ε2": 14}, "dip_in_reflectance": {"wavelength_nm": 560, "reflectance_percent": 44}, "interband_ε2": {"0.5 eV": 80, "0.75 eV": 42, "1 eV": 33, "1.25 eV": 29, "1.5 eV": 24, "2 eV": 14, "3 eV": 18, "5 eV": 11}, "colour_CIELAB": {"L*": 72, "a*": 3, "b*": -2, "C*": 3}, "sunlight_absorbed_by_an_opaque_piece_percent": 43, "daylight_through_a_10_nm_film_percent": 30, "width_of_hyperbolic_range_eV": 0.0, "absorption_of_a_small_sphere_in_water_um2_per_um3": {"400 to 700 nm": 13, "700 to 1350 nm": 5.7}, "mean_interband_ε2_from_800_to_2500_nm": 37}, "structure": {"cell": {"a": 3.019, "c": 12.107}, "sites": [["Ti", "1a", 0, 0, 0], ["Ti", "2g", 0, 0, 0.2442], ["Cr", "1b", 0, 0, 0.5], ["Mn", "2h", 0.5, 0.5, 0.1249], ["Mn", "2h", 0.5, 0.5, 0.3776]], "relaxed_in": "r²SCAN", "starting_structure": "a calculated one from the Alexandria database"}, "ground_state": {"method": "r²SCAN", "program": "dft", "energy_above_hull_meV_per_atom": 15, "magnetic_order": "ferrimagnetic"}, "notes_on_the_results": {"notes": ["The free electrons' plasma energy is 4.21 eV (4.5 across c and 3.5 along c). The plasmon is given for light polarised across c, where the crystal conducts best. That polarisation's ε₁ first rises through zero at 1.97 eV, but with an ε₂ of 14 that is too damped to count as a plasmon. The lowest zero that is sharp, or has little loss, is the plasmon at 15.75 eV.", "Up to 8 eV, the mean ε₂ of the transitions between bands has a local peak of 22 at 3.9 eV. For light polarised across c, the ε₂ of the transitions between bands is already over 1 at 0.3 eV, the lowest energy that is looked at, so no onset is given. A clear window, in which it stays under 1 just above the plasmon, is looked for only where the plasmon lies under 5 eV.", "At 633 nm, by axis, ε is −0.35 + 14i across c and 2.8 + 14i along c. Depending on the polarisation, it reflects 49% across c and 45% along c, a contrast of 4 points.", "The absorption of a small sphere of it in water has no strong, clear peak between 0.5 and 5 eV, but rises to 43 μm² per μm³ by 5 eV. The sphere's plasmon needs ε₁ near −3.5 and a small ε₂.", "From 3.71 eV to 3.94 eV, ε₁ is negative for one polarisation and positive for another, and that is the widest of several such stretches. But to count as hyperbolic it has to be larger in size than ε₂ in both, and no such range is 0.05 eV wide. Within that stretch it comes nearest at 3.85 eV, where ε is 2.2 + 22i across c and −2.2 + 22i along c."]}, "run_times": {"this_property": ["r²SCAN single point with independent-particle optics (8 atoms, 768 k-points, 192-point k-mesh for the optics, 133 bands, k·p interpolation between the k-points, spin-polarised): 2.5 min on 4 vCPUs (AMD EPYC)."]}}